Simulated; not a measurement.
{"formula": "Ba3Nb2S7", "space_group": "I4/mmm", "property": "Bader charges", "method": {"name": "r²SCAN+rVV10, with Bader's analysis of the density", "program": "our DFT code", "known_error": "In our tests on over 100 crystals, our DFT code's and VASP's mean charges of an element differed by 0.01 e in the median, and by about 0.3 e at most, in perchlorates, where our DFT code's match a calculation with all the electrons."}, "notes": ["Sites are numbered by element in the order of the structure's list, and are given only where an element's atoms differ by 0.05 e or more.", "A Bader charge is not an oxidation state: in a salt it's usually smaller, and in an alloy it also counts how the atoms share the space.", "Our own script averages the atoms' charges, and gives any maximum of the density on a bond between two like atoms of a non-metal or metalloid to those atoms.", "Electrons between the atoms, as in an electride, count as an atom's unless the density has a maximum there."], "structure": {"cell": {"a": 4.822, "c": 25.423}, "sites": [["Ba", "2a", 0, 0, 0], ["Ba", "4e", 0, 0, 0.1831], ["Nb", "4e", 0, 0, 0.4042], ["S", "2b", 0, 0, 0.5], ["S", "4e", 0, 0, 0.3042], ["S", "8g", 0, 0.5, 0.0956]], "relaxed_in": "r²SCAN+rVV10", "starting_structure": "a calculated one from the Alexandria database"}, "values": {"mean_charges_e": {"Ba": 1.52, "Nb": 1.91, "S": -1.2}, "charges_of_unlike_sites_e": {"S1": -1.16, "S2": -1.29, "S3": -1.16}, "mean_basin_volumes_Å3": {"Ba": 26.4, "Nb": 12.1, "S": 27.4}}, "ground_state": {"method": "r²SCAN+rVV10", "program": "our DFT code", "energy_above_hull_meV_per_atom": 16, "magnetic_order": "none"}, "run_times": {"this_property": ["Our DFT code, r²SCAN+rVV10 single point with Bader charges (12 atoms, 288 k-points): 41 s on 4 vCPUs (AMD EPYC)."]}}